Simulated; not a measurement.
{"formula": "NaGe", "space_group": "C2/c", "property": "refractive index and optical absorption", "method": {"name": "r²SCAN by independent particles, moved to HSE06's gap, without excitons, local fields, phonons or spin–orbit coupling", "program": "dft", "known_error": "In our tests on 54 crystals with direct gaps over 1.2 eV, it missed the refractive index measured below the gap by 3% on average, while Abbe numbers were about a quarter too high, and absorption near the edge was often only half the measured."}, "notes": ["The onsets share the error of HSE06's gap. In our tests on 150 semiconductors to which it gave 1 to 4 eV, HSE06 missed the measured gap by 0.3 eV on average, and was up to about 1 eV too narrow in ionic ones.", "Coordinates of k are in the reciprocal axes of the conventional cell."], "values": {"refractive_index_at_long_wavelengths": 3.28, "electronic_permittivity": 10.8, "refractive_index_at_589_nm": 4.49, "refractive_index_at_589_nm_by_polarisation": {"along b": 4.09, "at 59° from c": 4.31, "at 31° from a": 5.02}, "birefringence_at_long_wavelengths": 0.162, "birefringence_at_589_nm": 0.929, "abbe_number": null, "onset_of_direct_absorption_at_1_per_μm_eV": 1.42, "onset_above_band_gap_eV": 0.28, "onset_of_direct_absorption_at_10_per_μm_eV": 1.87, "direct_absorption_at_589_nm_per_μm": 21, "efficiency_of_an_ideal_solar_cell_0.5_μm_thick_by_direct_absorption_percent": 25.5}, "structure": {"cell": {"a": 12.182, "b": 6.546, "c": 11.185, "beta": 117.87}, "sites": [["Na", "8f", 0.1335, 0.0869, 0.4486], ["Na", "8f", 0.1435, 0.3351, 0.1416], ["Ge", "8f", 0.0682, 0.1951, 0.6866], ["Ge", "8f", 0.1003, 0.4623, 0.8623]], "relaxed_in": "r²SCAN", "starting_structure": "a guess, made by putting other elements into another crystal's structure, and relaxing or resizing it with learned potentials"}, "ground_state": {"method": "r²SCAN", "program": "dft", "energy_above_hull_meV_per_atom": 0, "magnetic_order": "none"}, "notes_on_the_results": {"notes": ["Every transition is moved up by 0.08 eV, which makes the least direct gap 1.26 eV, as in HSE06. The band gap in HSE06 is 1.15 eV, and without phonons nothing is absorbed between the two.", "The transition across r²SCAN's least direct gap, at the zone-boundary point k = (1, 0, 0), is forbidden or nearly so: its Kane energy 2|p|²/m is under 0.01 eV. The first transition at that point whose mean Kane energy is 1 eV or more lies 0.22 eV higher.", "Some polarisation reaches 1 per μm at 1.35 eV, and at 1.47 eV all of them do, a spread of 0.12 eV. The first polarisation lies nearly perpendicular to the ab plane and the last along b, 90° apart.", "Up to 8 eV, the mean ε₂, smoothed by 0.1 eV, has a peak of 18 at 2.9 eV.", "Light of 589 nm lies above the direct gap, so the index there is the real part of a complex one, which we haven't tested and which can change fast with the wavelength. The mean index doesn't rise from 656 nm to 486, where it is 4.17 and 4.17, so it has no Abbe number.", "Sunlight (AM1.5G) offers 42.7 mA/cm² above the band gap of 1.15 eV, of which a film 500 nm thick on a mirror, with no reflection at its front, absorbs 32.8 by direct transitions. With only the radiative loss of a perfect absorber with that gap, a film's efficiency would be 25.5%.", "The remaining notes are on the crystal's structure and ground state.", "At its size, the gap in r²SCAN is typically 20 to 40% too narrow, by our tests, and can be under half the real one."]}, "run_times": {"this_property": ["HSE06 single point with band energies (16 atoms, 48 k-points, bands at 6 k-points): 24 s on 32 vCPUs (Intel Xeon).", "r²SCAN single point with independent-particle optics (16 atoms, 48 k-points, 24-point k-mesh for the optics, 165 bands, k·p interpolation between the k-points): 2.1 min on 4 vCPUs (Intel Xeon).", "r²SCAN single point with independent-particle optics (16 atoms, 48 k-points, 1 k-point for the optics, 24 empty bands): 18 s on 4 vCPUs (Intel Xeon).", "Together these used 22 vCPU-minutes."]}}